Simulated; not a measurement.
{"material": "amorphous Ge₂₁S₄₄Te₃₅", "nominal_atomic_percent": {"Ge": 21.0, "S": 44.0, "Te": 35.0}, "how_its_cells_were_made": "A learned potential (a NEP) cooled 6 melts of about 100 atoms (starting temperature 1200 K) at 0.7 K/ps, under 0.3 GPa, and another, PET-MAD, annealed them. VASP, in r²SCAN+rVV10 without spin, then relaxed each glass's atoms and volume at 0 K. The melts were cooled under a load, which was chosen to bring six trial glasses near their measured densities. So fast a quench leaves more disorder than a real glass has, and the composition may really crystallise or unmix.", "caution": "Some of these results are doubtful; see the notes after them.", "cell": "Number 2 of 6. One cell's values scatter about the glass's.", "atoms_in_the_cell": {"Ge": 21, "S": 44, "Te": 35}, "structure": {"method": "A learned potential's quench, last relaxed in r²SCAN+rVV10 by our DFT code.", "cubic_cell_side_angstrom": 14.54, "positions_angstrom": {"Ge": [[7.91, 10.95, 11.7], [1.97, 6.97, 4.63], [2.54, 0.53, 0.48], [4.3, 1.69, 6.78], [8.77, 2.3, 10.32], [5.37, 9.87, 9.18], [4.42, 13.11, 9.07], [2.14, 3.94, 11.87], [8.66, 9.15, 8.81], [7.23, 2.7, 5.19], [3.25, 3.39, 0.53], [4.85, 3.23, 3.73], [6.04, 6.76, 10.23], [2.94, 12.47, 12.69], [3.94, 4.08, 9.56], [3.08, 8.9, 2.7], [1.62, 9.61, 14.21], [9.06, 2.99, 13.84], [14.52, 4.97, 5.74], [3.11, 12.0, 1.52], [7.52, 14.19, 10.55]], "S": [[8.79, 9.9, 13.48], [6.5, 1.45, 6.93], [1.07, 11.2, 1.1], [3.35, 1.9, 4.75], [3.34, 8.43, 0.51], [8.92, 3.7, 8.63], [9.42, 10.85, 10.08], [4.42, 1.58, 14.44], [5.51, 6.74, 12.38], [2.38, 5.52, 10.31], [3.28, 14.37, 7.59], [1.43, 13.98, 13.41], [9.49, 0.25, 9.71], [4.17, 4.61, 2.13], [2.74, 5.04, 13.72], [8.79, 0.95, 14.42], [1.17, 5.02, 3.84], [4.08, 7.44, 4.03], [8.19, 7.36, 10.09], [7.06, 3.99, 14.07], [12.51, 6.04, 5.49], [5.96, 4.56, 5.15], [4.12, 10.83, 3.1], [1.02, 8.74, 3.56], [7.7, 13.03, 12.43], [1.36, 2.32, 1.05], [0.19, 2.92, 11.93], [2.74, 13.97, 2.41], [3.71, 2.55, 11.15], [6.06, 4.74, 9.31], [6.53, 1.88, 3.2], [2.01, 10.5, 12.16], [6.94, 9.88, 7.59], [6.74, 1.67, 11.04], [5.83, 10.2, 11.33], [6.62, 13.11, 8.81], [3.23, 3.49, 7.56], [9.37, 2.98, 5.23], [4.47, 12.25, 14.3], [4.45, 7.86, 9.12], [10.05, 3.26, 11.85], [3.64, 11.1, 8.52], [0.07, 7.99, 14.34], [3.92, 13.77, 11.15]], "Te": [[12.47, 12.14, 12.71], [14.5, 1.45, 4.13], [7.89, 8.76, 4.26], [7.69, 6.18, 13.26], [6.83, 9.72, 0.42], [0.08, 12.52, 5.73], [12.2, 6.84, 3.25], [9.47, 0.56, 2.54], [8.82, 6.76, 5.94], [10.61, 8.36, 7.33], [12.6, 14.42, 11.12], [9.93, 0.37, 5.44], [9.61, 12.02, 5.77], [1.47, 6.65, 7.12], [12.63, 5.22, 9.22], [12.74, 12.55, 3.18], [7.86, 12.73, 2.09], [12.42, 2.48, 2.49], [11.64, 7.84, 11.81], [12.98, 0.91, 0.36], [13.1, 10.64, 9.06], [10.79, 4.77, 0.21], [13.15, 13.72, 7.79], [7.05, 12.36, 4.6], [11.0, 10.53, 3.87], [13.93, 8.32, 10.46], [9.99, 5.23, 2.85], [14.44, 9.9, 6.73], [0.47, 14.31, 9.79], [14.2, 2.51, 6.61], [11.26, 13.26, 0.71], [11.24, 3.13, 8.12], [12.41, 8.93, 14.31], [7.94, 7.48, 1.7], [13.34, 4.91, 11.93]]}}, "density": {"method": "The volume that VASP's r²SCAN+rVV10 gave after the learned potential's quench.", "known_error": "It was about 4% under the measured density in 32 chalcogenide glasses and films.", "g_per_cm3": 4.0}, "thermal_conductivity": {"method": "Calculated by the harmonic theory of Allen and Feldman, in r²SCAN+rVV10 without spin, by our plane-wave PAW DFT code. That relaxed the cell's atoms again at its volume, to 0.003 eV/Å, and found its force constants by perturbation theory, at 300 eV and Γ. They were interpolated to 4×4×4 wavevectors, with the long-ranged forces of the Born charges. A mode's diffusivity sums its couplings to the others by the heat flux, and we gave that sum's delta function a Gaussian's standard deviation of 0.46 meV, which is four spacings of the lower half of the modes. The modes have Bose–Einstein statistics, and the structure is frozen at every temperature. Anharmonicity, the long free paths of sound waves, any electrons' heat and a film's interfaces are left out.", "known_error": "It usually reads low, and it failed its check on changes. For about 35 chalcogenide glasses and films at room temperature, it gave a median of about 0.75 of the measured value, and 0.6 to 1.15 for eight in ten. Most bulk selenides read about 0.7, as did Ge₂Sb₂Te₅, the best-measured film, while one laboratory's films and two Te-rich glasses mostly read high. It followed the changes among bulk Ge–Ga–Se glasses, but among like tellurides it did worse than assuming none. Other temperatures are unchecked, and many such glasses soften or crystallise below 600 K.", "cautions": ["Some of these results are doubtful; see the notes after them."], "at_300_k_w_per_m_k": 0.16, "along_x_y_and_z_at_300_k_w_per_m_k": [0.104, 0.204, 0.17], "by_temperature_w_per_m_k": {"100 K": 0.139, "150 K": 0.149, "200 K": 0.154, "250 K": 0.158, "300 K": 0.16, "400 K": 0.162, "500 K": 0.163, "600 K": 0.163}, "notes_on_the_results": {"cautions": ["In this cell, some interpolated modes away from Γ are imaginary, and are left out."]}}, "dielectric_response": {"method": "Perturbation theory in r²SCAN+rVV10 by our DFT code, on one shifted k-point, with the ions' part from the harmonic modes at Γ. One soft mode can dominate that part in a cell.", "known_error": "These weren't checked against measurements, and defect levels in a quenched cell's gap can inflate them. In 99 chalcogenide cells the electronic constant was a median 6% above that of a method in VASP, and the static one 9%. In this cell, the program warned that the k-points may be too few for this response.", "electronic_dielectric_constant": 8.03, "static_dielectric_constant": 13.6, "mean_born_charges_e": {"Ge": 2.8, "S": -1.5, "Te": 0.21}}, "notes_on_the_results": {"caution": ["Some or all of this glass's cells have partly unmixed, into domains about as wide as a cell. So the values can depend on the cell's size, and needn't be a uniform glass's. "]}, "run_times": ["r²SCAN+rVV10 relaxation, perturbation theory with a field and Allen–Feldman sums in our DFT code (100 atoms): 798 s on 16 vCPUs (AMD EPYC)."]}